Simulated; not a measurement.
{"formula": "MgNi4Cu", "space_group": "F-43m", "property": "relaxed structure and formation energy", "method": {"name": "r²SCAN", "program": "dft", "known_error": "On magnetic metals in our tests, it missed measured formation enthalpies by 0.08 eV per atom and volumes by 2% on average. Its competing phases and elements may have used any of our builds. Put on one zero, their energies agreed within 0.13 meV per atom in nine of ten, but about one magnetic run in fifty ended in another state."}, "notes": ["A learned potential took the relaxation's first steps, and DFT finished it. No distortion of lower symmetry was looked for, except any that an order of spins or orbitals brings, so the crystal may be unstable against one.", "The hull is built from a list of measured and predicted phases of these elements, in the same method. Most of those were relaxed by a learned potential and then loosely by DFT, which in a few left the potential's cell as it was.", "In our tests the cohesive energies of 22 transition metals missed by 0.4 eV per atom on average, and a compound carries its elements' errors in proportion.", "The states at the Fermi level are averaged over about 0.1 eV.", "The formation energy is relative to hcp Mg, ferromagnetic fcc Ni and fcc Cu.", "Our list of phases has no other structure of this formula, so none was compared."], "caution": "Some of these results are doubtful; see the notes after them.", "structure": {"cell": {"a": 6.607}, "sites": [["Mg", "4a", 0, 0, 0], ["Ni", "16e", 0.6247, 0.6247, 0.6247], ["Cu", "4c", 0.25, 0.25, 0.25]], "relaxed_in": "r²SCAN", "before_relaxation": {"source": "a calculated one from the Alexandria database", "space_group": "F-43m", "cell": {"a": 6.68}, "sites": [["Mg", "4a", 0, 0, 0], ["Ni", "16e", 0.6247, 0.6247, 0.6247], ["Cu", "4c", 0.25, 0.25, 0.25]]}}, "values": {"formation_energy_eV_per_atom": 0.004, "energy_above_hull_meV_per_atom": 87, "cohesive_energy_eV_per_atom": 4.03, "band_gap_eV": 0.0, "states_at_fermi_level_per_eV_per_atom": 0.65, "unenhanced_sommerfeld_coefficient_mJ_per_K2_per_mol_of_atoms": 1.52, "density_g_per_cm3": 7.43, "volume_Å3_per_atom": 12.02, "magnetic_order": "ferromagnetic", "kind_of_order_is_decided_in_this_method": false, "net_moment_μB_per_formula_unit": 1.58, "dimensions_of_bonding": 3, "is_polar": false, "nearest_neighbours_Å": {"Ni–Ni": 2.33, "Mg–Ni": 2.74, "Ni–Cu": 2.74}, "neighbours": {"Mg": "12 Ni at 2.74 Å and 4 Cu at 2.86 Å", "Ni": "6 Ni (3 at 2.33 and 3 at 2.34 Å), 3 Cu at 2.74 Å and 3 Mg at 2.74 Å [icosahedron]", "Cu": "12 Ni at 2.74 Å and 4 Mg at 2.86 Å"}, "lowest_mixture_of_other_formulas": [{"formula": "MgNi2", "space_group": "P6_3/mmc", "share_of_atoms": 0.5, "formation_energy_eV_per_atom": -0.167, "structure_is_from": "the Materials Project"}, {"formula": "Ni", "share_of_atoms": 0.333}, {"formula": "Cu", "share_of_atoms": 0.167}], "energy_above_that_mixture_meV_per_atom": 87}, "notes_on_the_results": {"notes": ["The magnetic order is undecided, since the lowest states are too close to rank with confidence. DFT often gives a metal weak moments that the real one lacks, so this one's may not be real."]}, "run_times": {"relaxation_and_ground_state": ["The learned potential PET-OMat, first guess at the structure, which DFT may not use (6 atoms): 7 s on 4 vCPUs (Intel Xeon).", "r²SCAN single point, 9 runs: from 6 s (6 atoms, 5×5×5 k-mesh, spin-polarised) to 44 s (12 atoms, 432 k-points, spin-polarised, light settings) on 4 vCPUs (AMD EPYC), summing to 2.7 min.", "r²SCAN single point, 3 runs (12 atoms, 432 k-points, spin-polarised, light settings): 12 to 20 s each on 16 vCPUs (AMD EPYC), summing to 47 s.", "r²SCAN relaxation, 2 runs (6 atoms, 8×8×8 k-mesh, spin-polarised): 14 s (4 steps) and 18 s (5 steps) on 4 vCPUs (AMD EPYC).", "r²SCAN single point (6 atoms, 9×9×9 k-mesh, spin-polarised, light settings): 2.7 min on 4 vCPUs (AMD EPYC).", "r²SCAN single point with band energies (6 atoms, 11×11×11 k-mesh, bands at 108 k-points, spin-polarised): 24 s on 4 vCPUs (AMD EPYC).", "Together these used 38 vCPU-minutes."]}}